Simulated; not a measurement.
{"formula": "Sr3Fe2ZrO9", "space_group": "P-3m1", "property": "magnetic ordering temperature, exchange couplings and magnons", "method": {"name": "r²SCAN linear response, with a classical Monte Carlo", "program": "The DFT code and UppASD 6.0.2"}, "notes": ["The spins are turned slightly, with all the electrons free to relax, and the energy is mapped on E = −Σ J e·e over pairs of unit vectors, so a positive J favours parallel spins.", "The response leaves out the U with which the crystal was relaxed.", "The Curie–Weiss temperature is much rougher than an ordering temperature, and can have the wrong sign where couplings compete.", "A coupling's neighbours are the number of such pairs that an atom of its first site has, on average.", "An element's sites are numbered as they come in the structure.", "The remaining notes are on the crystal's structure and ground state.", "r²SCAN+U can choose the wrong magnetic order, or give one to a crystal that really has none."], "caution": "Some of these results are doubtful; see the notes after them.", "structure": {"cell": {"a": 5.574, "c": 6.845}, "sites": [["Sr", "1a", 0, 0, 0], ["Sr", "2d", "1/3", "2/3", 0.3203], ["Fe", "2d", "1/3", "2/3", 0.8379], ["Zr", "1b", 0, 0, 0.5], ["O", "3e", 0.5, 0, 0], ["O", "6i", 0.1719, 0.8281, 0.6766]], "relaxed_in": "r²SCAN+U (U = 2.5 eV on Fe)", "starting_structure": "a calculated one from the Alexandria database"}, "values": {"curie_temperature_K": 344, "mean_field_temperature_K": 671, "curie_weiss_temperature_K": 671, "model_keeps_the_order": true, "magnon_bandwidth_meV": 188, "spin_wave_stiffness_meV_Å2": 166, "exchange_stiffness_pJ_per_m": 2.9, "mean_spins_with_what_they_induce_μB": {"Fe": 4.0}, "chief_couplings": [{"pair": "Fe–Fe", "distance_Å": 3.91, "neighbours": 3, "J_meV": 59.9}, {"pair": "Fe–Fe", "distance_Å": 5.57, "neighbours": 6, "J_meV": -2.4}, {"pair": "Fe–Fe", "distance_Å": 5.64, "neighbours": 3, "J_meV": -2.4}, {"pair": "Fe–Fe", "distance_Å": 7.93, "neighbours": 3, "J_meV": 5.9}]}, "ground_state": {"method": "r²SCAN+U", "program": "dft", "energy_above_hull_meV_per_atom": 29, "magnetic_order": "ferromagnetic"}, "notes_on_the_results": {"notes": ["An oxide or a halide without a gap is often a false metal, whose couplings can be far from the real crystal's.", "In this calculation it is a metal. The moments on O1 (0.10 μB) and O2 (0.12 μB) count as induced, and not as spins. Induced moments are by Hirshfeld's partitioning.", "All of one atom's couplings add up to: Fe +173 meV. The model fades them out between 12 and 24 Å, and each sum is of the faded ones, though the chief couplings are given whole.", "In the model this order is stable against every small turn, so no spiral, canting or other order lies lower.", "The magnons are from linear spin-wave theory without anisotropy. Their stiffness is the geometric mean of three principal values that run from 91 to 220 meV Å². The higher magnons would be broadened by the electrons' spin flips.", "The response is on a k-mesh of 486 points, with a smearing of 0.1 eV.", "A metal's distant couplings converge slowly. In our test on 142 metals of up to 16 atoms, by the force theorem, a k-mesh 1.5 times as fine, with the couplings faded out by 36 Å, changed the mean-field temperature by a median 1%. It changed those stiffnesses and magnon speeds that we would give as values by a median 3%, and one in ten by over 14%, and it reversed the order's stability against small turns in 9 of the metals.", "The remaining notes are on the crystal's structure and ground state.", "The Fe ions lie on a symmetry axis and, by a rough count from the net moment, may have their d level partly filled, and no run started from a Jahn–Teller distortion that alternates from ion to ion. So r²SCAN+U could have missed a gap that needs such a distortion, or an order of the orbitals or charges.", "The crystal comes out as a metal with its U, which suits insulators: a U favours moments, and an order of charges or orbitals that would open a gap can be missed."]}, "run_times": {"this_property": ["r²SCAN single point (15 atoms, 100 k-points, spin-polarised, light settings): 17 s on 4 vCPUs (AMD EPYC).", "r²SCAN single point with exchange couplings (15 atoms, 486 k-points, spin-polarised): 8.6 min on 4 vCPUs (Intel Xeon).", "UppASD, classical Heisenberg Monte Carlo temperature scan with the model's ground state and spin waves (2 spins and 621 couplings per cell, supercells of some thousands of spins): 4.2 min on 2 vCPUs (AMD EPYC).", "Together these used 44 vCPU-minutes."]}}